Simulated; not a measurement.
{"step": "TiNI* → TiI* + N*", "face": "TiN(100)", "about": "Part of a network of reactions for the thermal atomic layer deposition of TiN on itself. The slab was cut from the crystal at rev-vdW-DF2's lattice (a = 4.230 Å), and is 6.4 Å thick, with its lowest 50% of atoms held and N and Ti outermost. In rev-vdW-DF2 it had the lowest surface energy of 6 endings with the film's own formula, of 6 low-index faces that aren't polar, each in its smallest cell. In rev-vdW-DF2's tests of this slab with Cl, CO and an adatom, a finer k-mesh than the energies' moved an energy of adsorption by up to 0.03 eV (1.4%), a wider cell (where the site was the same) by 0.010 eV (0.5%), and more held layers by 0.12 eV (6.2%), where the percentages are of those energies' mean size. Its low work function can bring the program's warning of density in the vacuum, but 7.5 Å more vacuum moved the energies of NH₃, NH₂ and Br by under 0.001 eV (0.1% of their binding). Vibrations are taken on a rigid slab, so by the reduced mass the stretch of a bond to one of its N, other than H's, can be a quarter or more too low.", "method": "Plane-wave PAW DFT in our DFT code. rev-vdW-DF2 made the structures and vibrations, from starts that learned potentials proposed, and r²SCAN+rVV10, optB88-vdW and RPBE are single points on those structures. optB88-vdW is close kin to rev-vdW-DF2, so their agreement shows little, and RPBE has no dispersion, so it binds large fragments too weakly. A star marks what is adsorbed. Each fragment is alone in its cell on a clean face, where a film that grows is crowded and rough. Energies are electronic, with no zero-point energy unless they say so. The slab is Ti48N48, with its lowest 48 atoms held, in a cell of 1.07 nm² by 22.5 Å, with a dipole correction. Its k-mesh is 2×2 shifted for structures and 3×3 for energies, which are extrapolated from a Gaussian smearing of 0.2 eV. Each energy had a search for lower electronic states. rev-vdW-DF2's also tested for a magnet, and the other methods have spin only where it found one. Wavenumbers are with the slab held still, so by the reduced mass the stretch of a bond to one of its atoms is too low, by up to about half where that atom is much the lighter. Reactants and products are each at their lowest found, and apart, from runs that aren't among those timed here. Atoms count as bonded within 1.22 times the sum of their covalent radii plus 0.1 Å, and hollows of different stacking aren't told apart.", "search": "The learned potential PET-MAD began 18 scans and 40 guesses with the bonds half made, and refined the lowest, which it also tried at 24 other places. Another learned potential climbed from 32 copies of the lowest tops. DFT tried 5 of the lowest paths, and a lower one may exist. Moves between sites and conformers are taken to be faster than the step. One calculator jumped between all these structures, which is the likely cause of any warning on its trajectory's energy.", "known_errors": ["Against 15 barriers of small molecules on Ru, Rh, Ir and NiAl, derived from measurements (three are those of functionals that match molecular beams, one of them RPBE), the mean absolute error was 0.41 eV (46% of the mean size) in rev-vdW-DF2, 0.50 (55%) in r²SCAN+rVV10, 0.35 (39%) in optB88-vdW and 0.16 (18%) in RPBE. On average rev-vdW-DF2 put the 7 from the gas 0.56 eV (77%) too low, the 5 splittings on the surface 0.29 eV (31%) too low and the 3 recombinations 0.28 eV (22%) too high. In rev-vdW-DF2, 29 differences between them of over 0.2 eV (0.87 on average) were 58% off, and 86% had the right sign. So rev-vdW-DF2 missed our pass mark (0.2 eV and 25%, with differences under 50% off and 85% right in sign). RPBE met it. Trends between faces are barely tested. No measured case had a halogen, a precursor or a large ligand, or was on Mo or a silicide.", "In all 26 whole reactions that were checked against tabulated enthalpies (of metal halides, carbonyls and RuO₄), all four methods put the way from the gaseous precursor to the film too far uphill, by a mean 1.6 to 1.9 eV a molecule (47% to 57% of the mean size). Their spread doesn't show this error, and how it's shared among the steps is unknown.", "A random 162 steps were searched again on PET-MAD alone, about three times as hard and from another seed. In rev-vdW-DF2 its top was over 0.1 eV lower (about 14% of a typical barrier) in 24, and that much higher in 11. Only 10 of the lower ones were converged saddles that lead to the products, and those were at most 0.5 eV lower.", "As a test of the program alone, VASP made r²SCAN+rVV10 single points on the same structures for 1099 steps of smaller fragments without spin. Its barriers differed from our DFT code's by a mean 0.004 eV (0.6% of their mean size), and by at most 0.03."], "outcome": "The top is a saddle that was converged on DFT's forces, with a negative curvature along its mode. DFT relaxations from its two sides gave the structures before and after it. Those could stop at 0.05 eV/Å, so either may be a shelf and no true minimum.", "top_above_the_reactants_eV": {"rev-vdW-DF2": 3.09, "r²SCAN+rVV10": 3.3, "optB88-vdW": 3.19, "RPBE": 3.29, "range": "0.21 eV, 7% of their mean size (0.21 eV without RPBE)"}, "reaction_energy_eV": {"rev-vdW-DF2": 2.97, "r²SCAN+rVV10": 3.14, "optB88-vdW": 3.06, "RPBE": 3.11, "range": "0.17 eV, 6% of their mean size (0.17 eV without RPBE)", "signs": "agree"}, "rates": {"about": "By transition-state theory, at kT/h over the highest in free energy of the top and the two sides, with no tunnelling, diffusion or count of equivalent paths. Where two fragments meet, a constant is per site, and is to be multiplied by both coverages. The adsorbate's atoms vibrate harmonically on a rigid slab, with imaginary modes and those under 50 cm⁻¹ raised to that, which understates the entropy of what is loosely bound.", "°C": [200, 300, 400], "forward": {"rev-vdW-DF2_zero_point_change_to_the_top_eV": -0.01, "rev-vdW-DF2_prefactor_over_the_top_at_300_°C_per_s": "1.5e+12", "log10_rate_constant_per_s": {"rev-vdW-DF2": [-20.7, -14.9, -10.9], "r²SCAN+rVV10": [-22.9, -16.8, -12.5], "optB88-vdW": [-21.8, -15.8, -11.7], "RPBE": [-22.8, -16.7, -12.4], "range": [2.2, 1.9, 1.6], "range_without_RPBE": [2.2, 1.9, 1.6]}}, "backward": {"rev-vdW-DF2_zero_point_change_to_the_top_eV": 0.0, "rev-vdW-DF2_prefactor_over_the_top_at_300_°C_per_s": "1.2e+12", "log10_rate_constant_per_s": {"rev-vdW-DF2": [10.8, 11.0, 11.2], "r²SCAN+rVV10": [10.4, 10.7, 10.9], "optB88-vdW": [10.7, 11.0, 11.1], "RPBE": [10.2, 10.6, 10.8], "range": [0.6, 0.4, 0.4], "range_without_RPBE": [0.4, 0.3, 0.3]}}}, "in_rev-vdW-DF2": {"apart": {"TiNI*": "Ti to 1 N and 4 Ti; I to 1 Ti; N to 1 Ti", "TiI*": "Ti to 1 N and 4 Ti; I to 1 Ti", "N*": "N to 1 N and 2 Ti"}, "along_the_path": {"before": {"eV_against_the_top_on_the_structures_mesh": -1.0, "parting_Ti1–N3_Å": 2.03, "bonded": "Ti to 2 N and 2 Ti; N to 1 N and 2 Ti"}, "top": {"eV_against_the_top_on_the_structures_mesh": 0.0, "parting_Ti1–N3_Å": 3.59, "bonded": "Ti to 1 N and 4 Ti; I to 1 Ti; N to 1 N and 2 Ti"}, "after": {"eV_against_the_top_on_the_structures_mesh": -0.01, "parting_Ti1–N3_Å": 3.84, "bonded": "Ti to 1 N and 4 Ti; I to 1 Ti; N to 1 N and 2 Ti"}}, "at_the_top": {"bonds_to_the_slab_Å": {"Ti1–N(s)": [1.87], "Ti1–Ti(s)": [2.76, 2.87, 3.02, 3.14], "I2–Ti(s)": [3.08], "N3–N(s)": [1.4], "N3–Ti(s)": [2.02, 2.02]}, "own_bonds_Å": {"Ti1–I2": 2.69}, "bader_charge_e": -0.5, "bader_charges_e": {"Ti1": 0.9, "I2": -0.62, "N3": -0.77}, "work_function_eV": {"clean": 3.17, "with_it": 3.84}, "d_band_centre_of_the_bonded_atoms_when_clean_eV": 0.79, "moment_of_the_cell_μB": 1.31, "largest_move_of_a_slab_atom_Å": 0.17, "wavenumbers_cm-1": "9i 30 54 106 207 327 404 418 673", "structure_Å": "Ti1 0.00 0.00 1.82; I2 -2.41 -0.10 3.02; N3 2.98 -1.88 1.13; Ti(s) -2.35 -0.17 -0.06; Ti(s) 0.11 -1.96 -0.12; Ti(s) -0.63 2.39 -0.11; Ti(s) 1.94 0.81 -0.12; N(s) -0.20 0.24 -0.02; Ti(s) 2.74 -3.50 -0.04; Ti(s) 4.39 -1.04 -0.05; N(s) 2.18 -1.35 0.11"}}, "run_times": ["a search for a fragment's poses with the learned potential PET-MAD (99 atoms): 434 s on 16 vCPUs (Intel Xeon).", "a search for a step's saddles with the learned potential PET-MAD (99 atoms): 1,213 s on 16 vCPUs (Intel Xeon).", "rev-vdW-DF2 search for a saddle and its ends in our DFT code, with the learned potential PET-MAD choosing the steps, 2 runs (99 atoms): 735 to 6,216 s each on 16 vCPUs (AMD EPYC, Intel Xeon).", "rev-vdW-DF2 relaxation of a slab in our DFT code (96 atoms): 72 s on 16 vCPUs (Intel Xeon).", "rev-vdW-DF2 single point on a slab in our DFT code, with a search for lower electronic states, 3 runs (96 to 99 atoms): 50 to 1,367 s each on 16 vCPUs (AMD EPYC, Intel Xeon).", "r²SCAN+rVV10 single point on a slab in our DFT code, with a search for lower electronic states, 2 runs (96 to 99 atoms): 131 to 389 s each on 16 vCPUs (AMD EPYC).", "optB88-vdW single point on a slab in our DFT code, with a search for lower electronic states, 2 runs (96 to 99 atoms): 105 to 818 s each on 16 vCPUs (Intel Xeon).", "RPBE single point on a slab in our DFT code, with a search for lower electronic states, 2 runs (96 to 99 atoms): 47 to 328 s each on 16 vCPUs (Intel Xeon).", "searches for saddles and their ends with a learned potential, and not DFT (99 atoms): 12 s on one shared H100.", "rev-vdW-DF2 force constants of an adsorbate by finite differences in our DFT code (99 atoms): 595 s on 16 vCPUs (Intel Xeon)."]}